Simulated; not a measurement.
{"layers_of": "acac", "formula": "C5H7O2", "series": "Only the coverage changes.", "abbreviations": {"acac": "acetylacetonate, C5H7O2"}, "face": "Ru(10-15)", "about": "Part of a network of reactions for the thermal atomic layer deposition of Ru on itself. The slab was cut from the crystal at rev-vdW-DF2's lattice (a = 2.711, c = 4.276 Å), and is 7.2 Å thick, with its lowest 50% of atoms held. It has narrow (0001) terraces, between steps of both close-packed sorts. In rev-vdW-DF2's tests of this slab with Cl, CO and an adatom, a finer k-mesh than the energies' moved an energy of adsorption by up to 0.01 eV (0.6%), a wider cell (where the site was the same) by 0.01 eV (0.6%), and more held layers by 0.13 eV (7.0%), where the percentages are of those energies' mean size.", "method": "Plane-wave PAW DFT in our DFT code. rev-vdW-DF2 made the structures and vibrations, from starts that learned potentials proposed, and r²SCAN+rVV10, optB88-vdW and RPBE are single points on those structures. optB88-vdW is close kin to rev-vdW-DF2, so their agreement shows little. RPBE has no dispersion, so it binds large fragments too weakly, to the slab and to each other. A star marks what is adsorbed. Energies are electronic, with no zero-point energy unless they say so. PET-MAD ran with D3 dispersion. The slab is Ru80, with its lowest 40 atoms held, in a cell of 1.35 nm² by 27.5 Å, with a dipole correction. Its k-mesh is 2×2 shifted for structures and 3×3 for energies, which are extrapolated from a Gaussian smearing of 0.2 eV. Each energy had a search for lower electronic states. rev-vdW-DF2's also tested for a magnet, and the other methods have spin only where it found one. Each layer is the lowest that was found with every copy whole and touching the slab, and with no atom of the slab over about 1.8 Å from its site. It has to repeat with the cell, so an order that doesn't fit is missed. Copies may not come within bonding distance, of about 1.25 single bonds, except by metal, Si or B atoms, or as bare P. Nothing here tests a layer against breaking up, or against a compound of the film. The cell holds only a few copies, and some counts can't pack evenly in it. So where the binding jumps, and by how much, depends on the cell as well as on the ligand. ", "known_errors": ["Against 9 binding energies of H, O and small molecules on Ru, Rh and Ir, derived from measurements, the mean absolute error was 0.33 eV (29% of the mean size) in rev-vdW-DF2, 0.49 (43%) in r²SCAN+rVV10, 0.33 (29%) in optB88-vdW and 0.29 (25%) in RPBE. In rev-vdW-DF2, all of them were too strong. RPBE's error is mostly that of NH₃ and two alkanes, which it binds too weakly or not at all. In rev-vdW-DF2, 7 differences between them of over 0.2 eV (0.61 on average) were 25% off, and 100% had the right sign. So rev-vdW-DF2 missed our pass mark (0.2 eV and 25%, with differences under 50% off and 85% right in sign). Trends between faces are barely tested. No measured case had a halogen, a precursor or a large ligand, or was on Mo or a compound.", "Against the 7 densest layers seen in vacuum on Ru and Rh, the mean absolute error was 0.10 of a layer (17% of the mean size) in rev-vdW-DF2, 0.14 (23%) in r²SCAN+rVV10, 0.10 (17%) in optB88-vdW and 0.08 (14%) in RPBE. Ours end where one more molecule binds by under 30 kT, partly at assumed temperatures, and Cl's and Br's were 56% and 31% too dense in rev-vdW-DF2, though slow sticking may limit the measured ones. Against 2 measured falls of binding with coverage on Ru, the mean absolute error was 0.18 eV (41% of the mean size) in rev-vdW-DF2, 0.15 (34%) in r²SCAN+rVV10, 0.18 (40%) in optB88-vdW and 0.07 (16%) in RPBE. So rev-vdW-DF2 met our pass mark (20% in the layers, and 0.2 eV and 50% in the falls). No measured case was of a large ligand, or on Mo or a compound.", "For 42 random fragments and faces, a search twice as long from another seed differed by 0.010 eV a copy on average over 216 counts (4% of their mean change with coverage), and 0.24 at worst, where no atom of the slab had moved by over 0.8 Å. Where one had, it was 0.037 eV a copy on average over 69 counts (11% of their mean change with coverage), and 0.23 at worst.", "In 54 random cases with no spin in the narrower cells, VASP's r²SCAN+rVV10 gave the changes in a copy's mean energy with coverage within 0.011 eV of this program's on average (2.4% of their mean size), and 0.05 eV at worst."], "search": "At each count the learned potential PET-MAD began 48 to 128 relaxations, of ordered and random arrangements and of changes to the lowest. Another learned potential also ranked the lowest, with short anneals. DFT relaxed up to 5 of each count, and a lower one may exist.", "reaction": "5 CH4(g) + 2 H2O(g) → acac* + 8.5 H2(g)", "how_to_read": "A further copy's energy is the mean for those added since the row before. Structures have z from the clean slab's highest atom, and leave out H. Distances between copies leave out H.", "clean_face_in_rev-vdW-DF2": {"sides_Å": [[12.57, 0.0], [-1.17, 10.78]], "repeats_of_its_smallest_cell": 4, "work_function_eV": 4.87, "highest_atoms_Å": "Ru 11.09 9.38 -2.29; Ru 11.38 6.69 -2.30; Ru 11.67 3.99 -2.30; Ru 11.97 1.30 -2.30; Ru 3.05 8.51 -1.58; Ru 3.34 5.82 -1.58; Ru 3.63 3.12 -1.58; Ru 3.93 0.43 -1.58; Ru 9.04 7.80 -1.49; Ru 9.34 5.10 -1.49; Ru 9.63 2.41 -1.49; Ru 8.75 10.49 -1.49; Ru 0.99 6.92 -0.91; Ru 1.29 4.23 -0.91; Ru 1.58 1.53 -0.91; Ru 0.70 9.62 -0.91; Ru 6.67 8.90 -0.76; Ru 6.97 6.21 -0.76; Ru 7.26 3.52 -0.76; Ru 7.55 0.82 -0.76; Ru 11.30 8.04 -0.15; Ru 11.60 5.35 -0.15; Ru 11.89 2.65 -0.15; Ru 11.01 10.74 -0.15; Ru 4.74 7.33 0.00; Ru 5.03 4.64 0.00; Ru 5.32 1.94 0.00; Ru 4.44 10.03 0.00"}, "layers": [{"copies": 1, "per_nm²": 0.7, "each_further_copy_eV": {"rev-vdW-DF2": 2.92, "r²SCAN+rVV10": 3.26, "optB88-vdW": 2.78, "RPBE": 5.17, "range": "2.39 eV, 68% of their mean size (0.48 eV without RPBE)", "signs": "agree"}, "in_rev-vdW-DF2": {"copies_by_their_bonds": {"C to 1 Ru (×2); O to 1 Ru (×2)": 1}, "bonds_to_the_slab_Å": {"C–Ru": "2.20 to 2.23", "O–Ru": "1.98 to 2.06"}, "mean_bader_charge_e": -0.77, "work_function_eV": 4.62, "largest_move_of_a_slab_atom_Å": 0.09, "structure_Å": "C -3.38 8.17 2.23; C -2.07 8.79 1.81; O -2.07 10.14 1.75; C -0.78 8.16 2.03; C -0.44 6.77 2.10; C 0.94 6.43 2.61; O -1.27 5.77 1.91"}}, {"copies": 2, "per_nm²": 1.5, "each_further_copy_eV": {"rev-vdW-DF2": 3.12, "r²SCAN+rVV10": 3.51, "optB88-vdW": 2.94, "RPBE": 5.43, "range": "2.49 eV, 66% of their mean size (0.57 eV without RPBE)", "signs": "agree"}, "mean_of_all_copies_eV": {"rev-vdW-DF2": 3.02, "r²SCAN+rVV10": 3.38, "optB88-vdW": 2.86, "RPBE": 5.3}, "in_rev-vdW-DF2": {"copies_by_their_bonds": {"C to 1 Ru (×2); O to 1 Ru (×2)": 2}, "bonds_to_the_slab_Å": {"C–Ru": "2.18 to 2.21", "O–Ru": "1.97 to 2.06"}, "to_the_nearest_other_copy_Å": "4.16", "mean_bader_charge_e": -0.8, "work_function_eV": 4.44, "largest_move_of_a_slab_atom_Å": 0.1, "structure_Å": "C 7.46 3.20 2.61; C 6.03 3.46 2.20; O 5.26 2.40 2.06; C 5.59 4.82 2.18; C 4.27 5.38 1.96; C 3.00 4.71 2.40; O 4.22 6.74 1.91; C 8.93 10.80 2.24; C 10.22 11.45 1.81; O 10.19 12.81 1.75; C 11.53 10.86 2.03; C 11.90 9.48 2.09; C 13.30 9.17 2.57; O 11.09 8.46 1.92"}}, {"copies": 3, "per_nm²": 2.2, "each_further_copy_eV": {"rev-vdW-DF2": 3.38, "r²SCAN+rVV10": 3.55, "optB88-vdW": 3.33, "RPBE": 6.64, "range": "3.31 eV, 78% of their mean size (0.22 eV without RPBE)", "signs": "agree"}, "mean_of_all_copies_eV": {"rev-vdW-DF2": 3.14, "r²SCAN+rVV10": 3.44, "optB88-vdW": 3.01, "RPBE": 5.75}, "in_rev-vdW-DF2": {"copies_by_their_bonds": {"C to 1 Ru (×2); H to 1 Ru; O to 1 Ru (×2)": 2, "C to 1 Ru; C to 2 Ru (×2); O to 1 Ru (×2)": 1}, "bonds_to_the_slab_Å": {"C–Ru": "2.13 to 2.51", "H–Ru": "1.95 to 1.97", "O–Ru": "1.99 to 2.09"}, "to_the_nearest_other_copy_Å": "3.07 to 3.10", "mean_bader_charge_e": -0.81, "work_function_eV": 4.09, "largest_move_of_a_slab_atom_Å": 0.14, "structure_Å": "C 2.75 8.86 2.60; C 4.16 8.80 2.06; O 4.70 7.57 1.99; C 4.97 10.00 2.13; C 6.32 10.11 1.67; C 7.01 11.43 1.81; O 7.06 9.10 1.30; C 3.53 3.61 2.62; C 4.91 3.50 2.04; O 5.41 2.25 1.97; C 5.74 4.68 2.07; C 7.09 4.77 1.61; C 7.79 6.09 1.73; O 7.80 3.73 1.26; C 13.11 1.21 2.85; C 11.87 1.38 2.00; O 11.25 0.22 1.72; C 11.11 2.61 1.86; C 11.60 3.97 2.03; C 12.73 4.38 2.94; O 10.77 4.98 1.72"}}, {"copies": 4, "per_nm²": 3.0, "each_further_copy_eV": {"rev-vdW-DF2": 4.41, "r²SCAN+rVV10": 5.05, "optB88-vdW": 4.14, "RPBE": 6.67, "range": "2.53 eV, 50% of their mean size (0.91 eV without RPBE)", "signs": "agree"}, "mean_of_all_copies_eV": {"rev-vdW-DF2": 3.45, "r²SCAN+rVV10": 3.84, "optB88-vdW": 3.3, "RPBE": 5.98}, "in_rev-vdW-DF2": {"copies_by_their_bonds": {"C to 1 Ru (×2); O to 1 Ru (×2)": 2, "C to 1 Ru; C to 2 Ru; H to 1 Ru; O to 1 Ru (×2)": 2}, "bonds_to_the_slab_Å": {"C–Ru": "2.15 to 2.50", "H–Ru": "2.00", "O–Ru": "2.00 to 2.17"}, "to_the_nearest_other_copy_Å": "2.99 to 3.00", "mean_bader_charge_e": -0.75, "work_function_eV": 3.3, "largest_move_of_a_slab_atom_Å": 0.15, "structure_Å": "C 12.72 9.61 3.50; C 12.91 9.12 2.10; O 13.58 9.84 1.30; C 12.48 7.79 1.68; C 11.26 7.07 1.95; C 10.10 7.62 2.74; O 11.28 5.72 1.83; C 0.74 4.22 3.51; C 0.94 3.73 2.10; O 1.60 4.45 1.30; C 0.50 2.40 1.68; C -0.73 1.69 1.95; C -1.88 2.24 2.74; O -0.71 0.34 1.83; C 3.75 10.45 2.95; C 4.62 11.24 2.01; O 4.36 12.56 1.95; C 5.91 10.75 1.54; C 6.67 9.62 2.06; C 6.69 9.29 3.53; O 7.38 8.93 1.28; C 4.32 5.08 2.94; C 5.21 5.86 2.00; O 4.96 7.18 1.95; C 6.49 5.36 1.54; C 7.24 4.22 2.07; C 7.25 3.88 3.53; O 7.96 3.54 1.29"}}, {"copies": 5, "per_nm²": 3.7, "each_further_copy_eV": {"rev-vdW-DF2": 5.98, "r²SCAN+rVV10": 6.51, "optB88-vdW": 5.41, "RPBE": 8.78, "range": "3.37 eV, 51% of their mean size (1.10 eV without RPBE)", "signs": "agree"}, "mean_of_all_copies_eV": {"rev-vdW-DF2": 3.96, "r²SCAN+rVV10": 4.38, "optB88-vdW": 3.72, "RPBE": 6.54}, "in_rev-vdW-DF2": {"copies_by_their_bonds": {"O to 1 Ru (×2)": 2, "C to 1 Ru (×2); O to 1 Ru (×2)": 2, "C to 1 Ru; H to 1 Ru; O to 1 Ru (×2)": 1}, "bonds_to_the_slab_Å": {"C–Ru": "2.14 to 2.27", "H–Ru": "2.00", "O–Ru": "1.99 to 2.18"}, "to_the_nearest_other_copy_Å": "2.76 to 2.89", "mean_bader_charge_e": -0.69, "work_function_eV": 3.02, "largest_move_of_a_slab_atom_Å": 0.18, "structure_Å": "C 0.00 9.72 3.31; C 0.40 9.07 2.01; O 1.10 9.80 1.22; C 0.08 7.72 1.63; C -0.51 6.68 2.46; C -0.65 6.76 3.95; O -0.89 5.59 1.92; C 4.11 1.97 4.20; C 4.07 2.09 2.70; O 5.08 1.60 2.09; C 3.04 2.68 1.94; C 2.24 3.79 2.23; C 2.15 4.35 3.64; O 1.59 4.43 1.33; C 12.13 2.32 3.02; C 11.33 1.75 1.88; O 11.47 0.40 1.74; C 10.12 2.35 1.33; C 9.21 3.35 1.83; C 9.32 3.99 3.19; O 8.15 3.67 1.22; C 3.24 7.54 2.77; C 4.45 8.03 2.01; O 4.59 9.37 1.98; C 5.64 7.15 1.96; C 5.66 5.86 2.65; C 6.15 5.78 4.06; O 5.27 4.80 2.10; C 9.82 -2.43 3.69; C 9.98 -2.12 2.21; O 10.97 -2.70 1.67; C 9.10 -1.24 1.53; C 8.31 -0.20 2.08; C 8.08 0.07 3.55; O 7.77 0.68 1.33"}}, {"copies": 6, "per_nm²": 4.4, "each_further_copy_eV": {"rev-vdW-DF2": 5.23, "r²SCAN+rVV10": 5.65, "optB88-vdW": 4.89, "RPBE": 7.88, "range": "2.99 eV, 51% of their mean size (0.76 eV without RPBE)", "signs": "agree"}, "mean_of_all_copies_eV": {"rev-vdW-DF2": 4.17, "r²SCAN+rVV10": 4.59, "optB88-vdW": 3.91, "RPBE": 6.76}, "in_rev-vdW-DF2": {"copies_by_their_bonds": {"C to 1 Ru; H to 1 Ru; O to 1 Ru (×2)": 2, "C to 1 Ru; O to 1 Ru (×2)": 1, "O to 1 Ru": 1, "O to 1 Ru (×2)": 1, "C to 1 Ru; H to 1 Ru; O to 1 Ru; O to 2 Ru": 1}, "bonds_to_the_slab_Å": {"C–Ru": "2.23 to 2.35", "H–Ru": "1.84 to 1.94", "O–Ru": "1.98 to 2.18"}, "to_the_nearest_other_copy_Å": "2.67 to 2.92", "mean_bader_charge_e": -0.61, "work_function_eV": 3.58, "largest_move_of_a_slab_atom_Å": 0.14, "structure_Å": "C 2.27 6.12 3.41; C 2.24 6.80 2.07; O 1.40 6.36 1.23; C 3.08 7.90 1.74; C 3.83 8.75 2.60; C 3.88 8.64 4.10; O 4.39 9.79 2.09; C 7.73 4.72 3.48; C 7.73 4.97 2.00; O 7.90 3.94 1.28; C 7.56 6.26 1.39; C 7.25 7.49 2.03; C 7.07 7.65 3.52; O 7.09 8.57 1.36; C 12.93 2.99 3.21; C 11.47 2.79 2.98; O 11.11 2.55 1.75; C 10.46 2.76 3.93; C 10.45 2.75 5.36; C 11.73 2.87 6.19; O 9.37 2.63 5.97; C 3.30 0.72 3.14; C 2.98 1.57 1.94; O 2.15 1.06 1.12; C 3.53 2.85 1.74; C 4.26 3.68 2.63; C 4.35 3.50 4.12; O 4.85 4.71 2.14; C 9.97 -0.26 3.03; C 9.42 0.17 1.71; O 10.14 -0.15 0.69; C 8.22 0.89 1.47; C 7.19 1.21 2.41; C 7.22 0.90 3.88; O 6.14 1.82 2.02; C -1.38 6.36 4.13; C -1.39 6.65 2.65; O -1.47 5.61 1.91; C -1.41 7.95 2.05; C -1.00 9.19 2.64; C -0.52 9.31 4.07; O -1.03 10.28 1.99"}}, {"copies": 7, "per_nm²": 5.2, "each_further_copy_eV": {"rev-vdW-DF2": 7.7, "r²SCAN+rVV10": 8.26, "optB88-vdW": 7.27, "RPBE": 10.37, "range": "3.10 eV, 37% of their mean size (0.99 eV without RPBE)", "signs": "agree"}, "mean_of_all_copies_eV": {"rev-vdW-DF2": 4.68, "r²SCAN+rVV10": 5.11, "optB88-vdW": 4.39, "RPBE": 7.28}, "in_rev-vdW-DF2": {"copies_by_their_bonds": {"C to 1 Ru; H to 1 Ru; O to 1 Ru (×2)": 2, "O to 1 Ru (×2)": 2, "O to 1 Ru": 2, "O to 2 Ru": 1}, "bonds_to_the_slab_Å": {"C–Ru": "2.23 to 2.24", "H–Ru": "1.93 to 1.95", "O–Ru": "2.04 to 2.24"}, "to_the_nearest_other_copy_Å": "2.73 to 2.97", "mean_bader_charge_e": -0.57, "work_function_eV": 4.64, "largest_move_of_a_slab_atom_Å": 0.21, "structure_Å": "C 2.01 11.24 3.17; C 1.48 11.01 1.81; O 1.34 12.06 1.08; C 1.30 9.70 1.22; C 1.10 8.45 1.87; C 0.71 8.26 3.31; O 1.18 7.36 1.21; C 10.73 10.07 6.02; C 9.96 9.05 5.20; O 9.27 8.21 5.82; C 10.03 8.98 3.76; C 10.67 9.79 2.86; C 11.36 11.06 3.20; O 10.71 9.46 1.57; C 4.56 5.65 4.29; C 4.49 5.91 2.81; O 4.69 4.88 2.08; C 4.21 7.18 2.18; C 4.22 8.47 2.83; C 4.19 8.66 4.32; O 4.24 9.54 2.13; C 7.59 6.52 3.64; C 8.05 6.37 2.22; O 7.12 6.44 1.34; C 9.36 6.09 1.85; C 10.47 5.70 2.59; C 10.55 5.56 4.08; O 11.54 5.39 1.94; C 9.67 1.89 3.72; C 9.83 1.59 2.25; O 10.60 2.42 1.64; C 9.22 0.52 1.58; C 8.54 -0.60 2.10; C 8.11 -0.70 3.53; O 8.25 -1.61 1.36; C 0.75 3.07 2.57; C 1.49 4.33 2.35; O 1.88 4.63 1.14; C 1.75 5.21 3.39; C 1.51 5.11 4.80; C 1.10 3.81 5.50; O 1.71 6.11 5.52; C 5.94 2.75 6.53; C 5.86 2.13 5.14; O 5.23 1.07 5.00; C 6.55 2.82 4.09; C 6.50 2.67 2.71; C 7.49 3.41 1.88; O 5.64 1.94 2.06"}}], "denser_layers": "The search stopped once further copies bound over 3.5 eV more weakly than a lone one on PET-MAD. Beyond 6 in the cell further copies bind over 3.5 eV more weakly than a lone one in rev-vdW-DF2, so those rows are forced packings. A real layer may saturate well before that.", "unevenness": "In rev-vdW-DF2 these counts lie above patches of a thinner and a denser layer: 5 (0.37 eV a cell). Either the copies gather into islands, or the cell or the search missed a lower arrangement.", "whether_the_methods_agree_on_further_copies": {"margin_eV": 0.05, "on_each_member's_sign": {"agree": 7, "disagree": 0}, "on_each_pair's_order": {"agree": 19, "disagree": 0, "too_close_to_tell": 2}}, "run_times": ["a search for a fragment's layers with the learned potential PET-MAD (192 atoms): 5,985 s on 16 vCPUs (AMD EPYC).", "anneals by molecular dynamics, and relaxations with a learned potential, and not DFT, 7 runs (94 to 178 atoms): 82 to 160 s each on one shared H100.", "relaxations with a learned potential, and not DFT, 7 runs (94 to 178 atoms): 3 to 4 s each on one shared H100.", "rev-vdW-DF2 relaxation of a slab in our DFT code, 27 runs (80 to 178 atoms): 45 to 1,014 s each on 16 vCPUs (AMD EPYC, Intel Xeon).", "rev-vdW-DF2 single point on a slab in our DFT code, with a search for lower electronic states, 9 runs (80 to 178 atoms): 48 to 1,191 s each on 16 vCPUs (AMD EPYC).", "r²SCAN+rVV10 single point on a slab in our DFT code, with a search for lower electronic states, 8 runs (80 to 178 atoms): 332 to 441 s each on 16 vCPUs (AMD EPYC).", "optB88-vdW single point on a slab in our DFT code, with a search for lower electronic states, 8 runs (80 to 178 atoms): 48 to 156 s each on 16 vCPUs (AMD EPYC).", "RPBE single point on a slab in our DFT code, with a search for lower electronic states, 8 runs (80 to 178 atoms): 70 to 115 s each on 16 vCPUs (AMD EPYC, Intel Xeon)."]}